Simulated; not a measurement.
{"formula": "C28H26N4O10S2", "space_group": "P-1", "property": "Bader charges", "method": {"name": "r²SCAN+rVV10, with Bader's analysis of the density", "program": "our DFT code", "known_error": "In our tests on over 100 crystals, our DFT code's and VASP's mean charges of an element differed by 0.01 e in the median, and by about 0.3 e at most, in perchlorates, where our DFT code's match a calculation with all the electrons."}, "notes": ["Sites are numbered by element in the order of the structure's list, and are given only where an element's atoms differ by 0.05 e or more.", "A Bader charge is not an oxidation state: in a salt it's usually smaller, and in an alloy it also counts how the atoms share the space.", "Our own script averages the atoms' charges, and gives any maximum of the density on a bond between two like atoms of a non-metal or metalloid to those atoms.", "The remaining notes are on the crystal's structure and ground state.", "In a crystal of molecules, the gap in r²SCAN+rVV10 was typically 35 to 45% narrower than by G₀W₀ in our tests."], "values": {"mean_charges_e": {"C": 0.4, "H": 0.23, "O": -1.27, "N": -1.28, "S": 0.33}, "charges_of_unlike_sites_e": {"C1": 0.06, "C2": 0.46, "C3": -0.02, "C4": 0.48, "C5": 0.32, "C6": 0.02, "C7": -0.03, "C8": 0.01, "C9": 1.69, "C10": 1.74, "C11": 0.48, "C12": -0.01, "C13": 0.4, "C14": -0.03, "H1": 0.06, "H2": 0.14, "H3": 0.08, "H4": 0.62, "H5": 0.08, "H6": 0.05, "H7": 0.17, "H8": 0.09, "H9": 0.17, "H10": 0.62, "H11": 0.08, "H12": 0.66, "H13": 0.15, "N1": -1.33, "N2": -1.24}, "mean_basin_volumes_Å3": {"C": 9.0, "H": 4.7, "O": 17.7, "N": 13.4, "S": 24.4}}, "structure": {"cell": {"a": 5.484, "b": 7.868, "c": 15.741, "alpha": 81.38, "beta": 86.98, "gamma": 77.84}, "sites": [["C", "2i", 0.0018, 0.0201, 0.2684], ["C", "2i", 0.1253, 0.0698, 0.1939], ["C", "2i", 0.1551, 0.1672, 0.993], ["C", "2i", 0.1935, 0.6838, 0.8416], ["C", "2i", 0.1813, 0.2695, 0.065], ["C", "2i", 0.2255, 0.8754, 0.7095], ["C", "2i", 0.2568, 0.5607, 0.527], ["C", "2i", 0.3262, 0.7276, 0.7677], ["C", "2i", 0.3109, 0.3541, 0.6628], ["C", "2i", 0.3311, 0.1993, 0.9172], ["C", "2i", 0.3434, 0.9218, 0.6271], ["C", "2i", 0.3417, 0.6327, 0.4482], ["C", "2i", 0.3802, 0.0533, 0.4973], ["C", "2i", 0.4136, 0.4278, 0.5792], ["H", "2i", 0.0354, 0.799, 0.0308], ["H", "2i", 0.083, 0.9005, 0.3088], ["H", "2i", 0.0672, 0.6048, 0.5492], ["H", "2i", 0.0861, 0.5941, 0.219], ["H", "2i", 0.1226, 0.4106, 0.0478], ["H", "2i", 0.1961, 0.0264, 0.0162], ["H", "2i", 0.2607, 0.5671, 0.8869], ["H", "2i", 0.2171, 0.7348, 0.4085], ["H", "2i", 0.3044, 0.9964, 0.1744], ["H", "2i", 0.2905, 0.6199, 0.1471], ["H", "2i", 0.3742, 0.2435, 0.0851], ["H", "2i", 0.3972, 0.1993, 0.7723], ["H", "2i", 0.5053, 0.6418, 0.7574], ["O", "2i", 0.0884, 0.3952, 0.6814], ["O", "2i", 0.1785, 0.5429, 0.1714], ["O", "2i", 0.3123, 0.1194, 0.8542], ["O", "2i", 0.4809, 0.2969, 0.9219], ["O", "2i", 0.4763, 0.2449, 0.7127], ["N", "2i", 0.0307, 0.2178, 0.1413], ["N", "2i", 0.2271, 0.0402, 0.566], ["S", "2i", 0.3496, 0.1789, 0.3978]], "relaxed_in": "r²SCAN+rVV10", "starting_structure": "a measured one from the Crystallography Open Database"}, "ground_state": {"method": "r²SCAN+rVV10", "program": "our DFT code", "energy_above_hull_meV_per_atom": 201, "magnetic_order": "none"}, "notes_on_the_results": {"notes": ["The remaining notes are on the crystal's structure and ground state.", "Its volume ends 6% smaller than in the measured structure from which it began. The calculation leaves out thermal and zero-point expansion."]}, "run_times": {"this_property": ["Our DFT code, r²SCAN+rVV10 single point with Bader charges (70 atoms, 72 k-points): 70 s on 16 vCPUs (Intel Xeon)."]}}